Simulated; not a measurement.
{"step": "C2H5* → C2H4* + H*", "face": "Ti₅Si₃(0001)", "about": "Part of a network of reactions for the thermal atomic layer deposition of Ti5Si3 on itself. The slab was cut from the crystal at rev-vdW-DF2's lattice (a = 7.444, c = 5.105 Å), and is 7.7 Å thick, with its lowest 53% of atoms held and Si and Ti outermost. In rev-vdW-DF2 it had the lowest surface energy of 13 endings of 3 low-index faces that aren't polar, each in its smallest cell, at chemical potentials midway between those of the film's equilibria with its two neighbouring solids. It's a magnet in rev-vdW-DF2, with up to 0.3 μB on an atom, and the learned potentials that proposed its structures take no spin. In rev-vdW-DF2's tests of this slab with Cl, CO and an adatom, a finer k-mesh than the energies' moved an energy of adsorption by up to 0.005 eV (0.2%), and more held layers by 0.08 eV (3.8%), where the percentages are of those energies' mean size. The moments lie in the slab's held underside, and the calculated crystal has none. They vary by a few μB a cell with the method and the k-mesh, at little cost in energy. r²SCAN+rVV10 would make the clean slab a stronger magnet, and 10 meV an atom lower than without spin, but that state isn't used.", "method": "Plane-wave PAW DFT in our DFT code. rev-vdW-DF2 made the structures and vibrations, from starts that learned potentials proposed, and r²SCAN+rVV10, optB88-vdW and RPBE are single points on those structures. optB88-vdW is close kin to rev-vdW-DF2, so their agreement shows little, and RPBE has no dispersion, so it binds large fragments too weakly. A star marks what is adsorbed. Each fragment is alone in its cell on a clean face, where a film that grows is crowded and rough. Energies are electronic, with no zero-point energy unless they say so. The slab is Ti54Si36, with its lowest 48 atoms held, in a cell of 1.44 nm² by 25 Å, with a dipole correction. Its k-mesh is 2×2 shifted for structures and 3×3 shifted for energies, which are extrapolated from a Gaussian smearing of 0.2 eV. Each energy had a search for lower electronic states. rev-vdW-DF2's also tested for a magnet, and the other methods have spin only where it found one. Wavenumbers are with the slab held still, so by the reduced mass the stretch of a bond to one of its atoms is too low, by up to about half where that atom is much the lighter. Reactants and products are each at their lowest found, and apart, from runs that aren't among those timed here. Atoms count as bonded within 1.22 times the sum of their covalent radii plus 0.1 Å, and hollows of different stacking aren't told apart.", "search": "The learned potential PET-MAD began 18 scans and 40 guesses with the bonds half made, and refined the lowest, which it also tried at 24 other places. Another learned potential climbed from 32 copies of the lowest tops. DFT tried 4 of the lowest paths, and a lower one may exist. Moves between sites and conformers are taken to be faster than the step. One calculator jumped between all these structures, which is the likely cause of any warning on its trajectory's energy.", "known_errors": ["Against 15 barriers of small molecules on Ru, Rh, Ir and NiAl, derived from measurements (three are those of functionals that match molecular beams, one of them RPBE), the mean absolute error was 0.41 eV (46% of the mean size) in rev-vdW-DF2, 0.50 (55%) in r²SCAN+rVV10, 0.35 (39%) in optB88-vdW and 0.16 (18%) in RPBE. On average rev-vdW-DF2 put the 7 from the gas 0.56 eV (77%) too low, the 5 splittings on the surface 0.29 eV (31%) too low and the 3 recombinations 0.28 eV (22%) too high. In rev-vdW-DF2, 29 differences between them of over 0.2 eV (0.87 on average) were 58% off, and 86% had the right sign. So rev-vdW-DF2 missed our pass mark (0.2 eV and 25%, with differences under 50% off and 85% right in sign). RPBE met it. Trends between faces are barely tested. No measured case had a halogen, a precursor or a large ligand, or was on Mo or a silicide.", "A random 162 steps were searched again on PET-MAD alone, about three times as hard and from another seed. In rev-vdW-DF2 its top was over 0.1 eV lower (about 14% of a typical barrier) in 24, and that much higher in 11. Only 10 of the lower ones were converged saddles that lead to the products, and those were at most 0.5 eV lower.", "As a test of the program alone, VASP made r²SCAN+rVV10 single points on the same structures for 1099 steps of smaller fragments without spin. Its barriers differed from our DFT code's by a mean 0.004 eV (0.6% of their mean size), and by at most 0.03."], "outcome": "The top is a saddle that was converged on DFT's forces, with a negative curvature along its mode. DFT relaxations from its two sides gave the structures before and after it. Those could stop at 0.05 eV/Å, so either may be a shelf and no true minimum.", "top_above_the_reactants_eV": {"rev-vdW-DF2": 0.85, "r²SCAN+rVV10": 0.94, "optB88-vdW": 0.88, "RPBE": 0.9, "range": "0.09 eV, 10% of their mean size (0.09 eV without RPBE)"}, "reaction_energy_eV": {"rev-vdW-DF2": -0.72, "r²SCAN+rVV10": -0.78, "optB88-vdW": -0.7, "RPBE": -0.59, "range": "0.19 eV, 27% of their mean size (0.08 eV without RPBE)", "signs": "agree"}, "rates": {"about": "By transition-state theory, at kT/h over the highest in free energy of the top and the two sides, with no tunnelling, diffusion or count of equivalent paths. Where two fragments meet, a constant is per site, and is to be multiplied by both coverages. The adsorbate's atoms vibrate harmonically on a rigid slab, with imaginary modes and those under 50 cm⁻¹ raised to that, which understates the entropy of what is loosely bound.", "°C": [200, 300, 400], "forward": {"rev-vdW-DF2_zero_point_change_to_the_top_eV": -0.17, "rev-vdW-DF2_prefactor_over_the_top_at_300_°C_per_s": "3.6e+12", "log10_rate_constant_per_s": {"rev-vdW-DF2": [5.2, 6.5, 7.5], "r²SCAN+rVV10": [4.3, 5.8, 6.8], "optB88-vdW": [5.0, 6.3, 7.3], "RPBE": [4.8, 6.2, 7.2], "range": [0.9, 0.7, 0.7], "range_without_RPBE": [0.9, 0.7, 0.7]}}, "backward": {"rev-vdW-DF2_zero_point_change_to_the_top_eV": -0.03, "rev-vdW-DF2_prefactor_over_the_top_at_300_°C_per_s": "9.9e+12", "log10_rate_constant_per_s": {"rev-vdW-DF2": [-3.4, -0.5, 1.5], "r²SCAN+rVV10": [-5.0, -1.8, 0.4], "optB88-vdW": [-3.5, -0.6, 1.5], "RPBE": [-2.6, 0.2, 2.1], "range": [2.4, 2.0, 1.7], "range_without_RPBE": [1.6, 1.3, 1.1]}}}, "in_rev-vdW-DF2": {"apart": {"C2H5*": "C to 3 Ti; H to 1 Ti (×3); C to 1 Ti", "C2H4*": "C to 1 Ti; C to 3 Ti; H to 1 Ti (×2)", "H*": "H to 3 Ti"}, "along_the_path": {"before": {"eV_against_the_top_on_the_structures_mesh": -0.86, "parting_C4–H6_Å": 1.14, "bonded": "C to 3 Ti; H to 1 Ti (×3); C to 1 Ti"}, "top": {"eV_against_the_top_on_the_structures_mesh": 0.0, "parting_C4–H6_Å": 1.83, "bonded": "C to 3 Ti; H to 1 Ti (×2); C to 1 Ti; H to 1 Si and 1 Ti"}, "after": {"eV_against_the_top_on_the_structures_mesh": -0.04, "parting_C4–H6_Å": 2.19, "bonded": "C to 3 Ti; H to 1 Ti (×2); C to 1 Ti; H to 1 Si and 1 Ti"}}, "at_the_top": {"bonds_to_the_slab_Å": {"C1–Ti(s)": [2.3, 2.41, 2.42], "H2–Ti(s)": [2.09], "H3–Ti(s)": [2.09], "C4–Ti(s)": [2.24], "H6–Ti(s)": [1.81], "H6–Si(s)": [1.84]}, "own_bonds_Å": {"C1–H2": 1.13, "C1–H3": 1.13, "C1–C4": 1.48, "C4–H5": 1.09, "C4–H7": 1.09}, "bader_charge_e": "not given, as its basins were doubtful", "work_function_eV": {"clean": 4.54, "with_it": 4.37}, "d_band_centre_of_the_bonded_atoms_when_clean_eV": 0.95, "moment_of_the_cell_μB": {"clean": 2.07, "with_it": 4.14}, "largest_move_of_a_slab_atom_Å": 0.18, "wavenumbers_cm-1": "610i 172 250 309 345 415 484 680 774 930 976 1032 1121 1200 1277 1396 1472 2575 2623 3014 3088", "structure_Å": "C1 0.00 0.00 1.45; H2 0.97 0.49 1.78; H3 0.06 -1.08 1.78; C4 -1.14 0.66 2.12; H5 -1.84 0.01 2.65; H6 -2.54 1.47 1.24; H7 -0.92 1.59 2.65; Ti(s) 0.07 -1.77 -0.19; Ti(s) -1.48 0.86 -0.09; Ti(s) 1.57 0.82 -0.19; Si(s) -3.79 2.19 0.11"}}, "doubts": ["Some of these results are doubtful; see the notes after them."], "notes_on_the_results": {"doubts": ["C2H5* has no spin in r²SCAN+rVV10, which would make the slab a stronger magnet. Its energy includes rev-vdW-DF2's change with spin less the clean slab's, of -0.03 eV.", "C2H5* had the program's warning on its electronic state: changed order, unconfirmed state.", "C2H4* has no spin in r²SCAN+rVV10, which would make the slab a stronger magnet. Its energy includes rev-vdW-DF2's change with spin less the clean slab's, of -0.02 eV.", "C2H4* had the program's warning on its electronic state: unconfirmed state.", "H* has no spin in r²SCAN+rVV10, which would make the slab a stronger magnet. Its energy includes rev-vdW-DF2's change with spin less the clean slab's, of -0.03 eV.", "H* had the program's warning on its electronic state: changed order, unconfirmed state.", "The top has no spin in r²SCAN+rVV10, which would make the slab a stronger magnet. Its energy includes rev-vdW-DF2's change with spin less the clean slab's, of -0.05 eV.", "The top had the program's warning on its electronic state: unconfirmed state."]}, "run_times": ["a search for a fragment's poses with the learned potential PET-MAD (97 atoms): 242 s on 16 vCPUs (Intel Xeon).", "a search for a step's saddles with the learned potential PET-MAD (97 atoms): 750 s on 16 vCPUs (Intel Xeon).", "rev-vdW-DF2 search for a saddle and its ends in our DFT code, with the learned potential PET-MAD choosing the steps, 2 runs (97 atoms): 865 to 4,916 s each on 16 vCPUs (AMD EPYC, Intel Xeon).", "rev-vdW-DF2 relaxation of a slab in our DFT code (90 atoms): 360 s on 16 vCPUs (AMD EPYC).", "rev-vdW-DF2 single point on a slab in our DFT code, with a search for lower electronic states, 5 runs (90 to 97 atoms): 38 to 9,352 s each on 16 vCPUs (AMD EPYC, Intel Xeon).", "r²SCAN+rVV10 single point on a slab in our DFT code, with a search for lower electronic states, 2 runs (90 to 97 atoms): 334 to 445 s each on 16 vCPUs (Intel Xeon).", "optB88-vdW single point on a slab in our DFT code, with a search for lower electronic states, 2 runs (90 to 97 atoms): 889 to 1,061 s each on 16 vCPUs (AMD EPYC, Intel Xeon).", "RPBE single point on a slab in our DFT code, with a search for lower electronic states, 2 runs (90 to 97 atoms): 603 to 1,175 s each on 16 vCPUs (AMD EPYC, Intel Xeon).", "searches for saddles and their ends with a learned potential, and not DFT (97 atoms): 13 s on one shared H100.", "rev-vdW-DF2 force constants of an adsorbate by finite differences in our DFT code, 2 runs (97 atoms): 830 to 2,577 s each on 16 vCPUs (Intel Xeon)."]}